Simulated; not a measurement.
{"series": "Guests in place of Co at 0.2 and 4.1 Å in CoAl(110)", "what_changes": "the guest", "about": "These values are gathered from the members' own records, and the series may have further members that aren't given here. A pair of members is compared in the methods that have both. The methods disagree on it if two put it in opposite orders, each by more than any stated margin, and it's otherwise too close to tell if one is within that margin. Signs are counted likewise. A percentage is null where the mean size is within the margin. Agreement between methods doesn't show that they're right.", "quantities": [{"quantity": "the formation energy at the inner site, in eV", "methods_and_checks": ["Plane-wave PAW DFT in VASP 6.6.1, with its usual datasets at 450 eV. rev-vdW-DF2 made the structures, from the proposals of the learned potential PET-MAD. RPBE, BEEF-vdW and r²SCAN+rVV10 are single points on those, with all lengths scaled to each one's own lattice. The face is an ideal one, in a small cell with no other defect, and energies are electronic unless they say otherwise. The outer site is that element's outermost, and the inner one the deepest that was calculated on the same sublattice, each with its depth under the face's outermost atoms. B, C, N, O, P, S, the halogens, Ga, As, In and Sb are counted from their hydrides less H2, H from H2, Mn from its free atom, and the rest from their solids. Our check against measurements, mostly quoted ones, had only lone atoms in pure metals, with no halogen and only two on a lattice site. It added the interstitials' zero-point energies. For the deepest H's energy against the enthalpy of solution in the bulk, in 14 cases (H), rev-vdW-DF2 was off by a mean 0.11 eV (24% of their mean size), and by 21% in the changes between them, which met our mark. The first figure is 42% in RPBE, 52% in BEEF-vdW and 23% in r²SCAN+rVV10. For the face's state against the deepest, beside the enthalpy of segregation, in 15 cases (C, S, Si and H), rev-vdW-DF2 was off by a mean 0.29 eV (23% of their mean size), and by 56% in the changes between them, which missed our mark. The first figure is 25% in RPBE, 25% in BEEF-vdW and 30% in r²SCAN+rVV10. Those on a lattice site were off by 0.70 eV (50%) and 0.75 eV (79%), against measurements that we had marked beforehand as weak."], "members": [{"member": "B", "note": "The state at 4.1 Å may be a magnet, as its test with spin gave no usable energy.", "rev-vdW-DF2": 1.83, "RPBE": 2.05, "BEEF-vdW": 2.08, "r²SCAN+rVV10": 2.01}, {"member": "C", "note": "At 0.2 Å the guest lies 2.0 Å off the site, beside or over the vacancy, rather than in it. At 4.1 Å the guest lies 1.0 Å off the site, beside or over the vacancy, rather than in it.", "rev-vdW-DF2": 5.17, "RPBE": 5.54, "BEEF-vdW": 5.41, "r²SCAN+rVV10": 5.77}, {"member": "O", "note": "At 0.2 Å the guest lies 1.5 Å off the site, beside or over the vacancy, rather than in it. At 4.1 Å the guest lies 1.2 Å off the site, beside or over the vacancy, rather than in it. The state at 0.2 Å isn't the lowest that was found. A structure with the guest over 2.4 Å from the site lies 0.31 eV lower, in rev-vdW-DF2 on the structures' mesh, and such structures weren't sought for themselves. The state at 2.1 Å isn't the lowest that was found. A structure with the guest over 2.4 Å from the site lies 1.26 eV lower, in rev-vdW-DF2 on the structures' mesh, and such structures weren't sought for themselves.", "rev-vdW-DF2": 1.6, "RPBE": 2.17, "BEEF-vdW": 1.97, "r²SCAN+rVV10": 1.81}, {"member": "F", "note": "At 0.2 Å the guest lies 2.2 Å off the site, beside or over the vacancy, rather than in it. At 4.1 Å the guest lies 0.8 Å off the site, beside or over the vacancy, rather than in it. The state at 0.2 Å may be a magnet, as its test with spin gave no usable energy. The state at 2.1 Å isn't the lowest that was found. A structure with the guest over 2.4 Å from the site lies 1.59 eV lower, in rev-vdW-DF2 on the structures' mesh, and such structures weren't sought for themselves.", "rev-vdW-DF2": 2.36, "RPBE": 2.78, "BEEF-vdW": 2.61, "r²SCAN+rVV10": 2.61}, {"member": "Mg", "note": "At 0.2 Å the guest lies 1.2 Å off the site, beside or over the vacancy, rather than in it.", "rev-vdW-DF2": 2.41, "RPBE": 2.31, "BEEF-vdW": 2.39, "r²SCAN+rVV10": 2.54}, {"member": "Al", "rev-vdW-DF2": 1.78, "RPBE": 1.64, "BEEF-vdW": 1.71, "r²SCAN+rVV10": 1.74}, {"member": "Si", "note": "The state at 2.1 Å isn't the lowest that was found. A structure with one of the film's atoms moved by over 1.5 Å lies 0.70 eV lower, in rev-vdW-DF2 on the structures' mesh, and such structures weren't sought for themselves.", "rev-vdW-DF2": 2.2, "RPBE": 2.07, "BEEF-vdW": 2.15, "r²SCAN+rVV10": 2.23}, {"member": "P", "note": "At 0.2 Å the guest lies 2.1 Å off the site, beside or over the vacancy, rather than in it.", "rev-vdW-DF2": 2.07, "RPBE": 2.45, "BEEF-vdW": 2.25, "r²SCAN+rVV10": 2.48}, {"member": "S", "note": "At 0.2 Å the guest lies 2.1 Å off the site, beside or over the vacancy, rather than in it. The state at 2.1 Å isn't the lowest that was found. A structure with one of the film's atoms moved by over 1.5 Å lies 0.23 eV lower, in rev-vdW-DF2 on the structures' mesh, and such structures weren't sought for themselves.", "rev-vdW-DF2": 2.62, "RPBE": 3.15, "BEEF-vdW": 2.96, "r²SCAN+rVV10": 3.15}, {"member": "Cl", "note": "At 0.2 Å the guest lies 2.3 Å off the site, beside or over the vacancy, rather than in it.", "rev-vdW-DF2": 4.78, "RPBE": 5.34, "BEEF-vdW": 5.19, "r²SCAN+rVV10": 5.5}, {"member": "Sc", "note": "At 0.2 Å the guest lies 0.9 Å off the site, beside or over the vacancy, rather than in it. The state at 2.1 Å may be a magnet, as its test with spin gave no usable energy.", "rev-vdW-DF2": 2.09, "RPBE": 2.06, "BEEF-vdW": 2.1, "r²SCAN+rVV10": 2.43}, {"member": "Ti", "rev-vdW-DF2": 1.65, "RPBE": 1.54, "BEEF-vdW": 1.64, "r²SCAN+rVV10": 1.81}, {"member": "Ni", "rev-vdW-DF2": -0.04, "RPBE": -0.05, "BEEF-vdW": -0.03}, {"member": "Cu", "rev-vdW-DF2": 1.0, "RPBE": 0.95, "BEEF-vdW": 1.02, "r²SCAN+rVV10": 0.96}, {"member": "Zn", "rev-vdW-DF2": 1.7, "RPBE": 1.65, "BEEF-vdW": 1.74, "r²SCAN+rVV10": 1.68}, {"member": "Ga", "note": "The state at 2.1 Å may be a magnet, as its test with spin gave no usable energy. The state at 2.1 Å isn't the lowest that was found. A structure with one of the film's atoms moved by over 1.5 Å lies 0.51 eV lower, in rev-vdW-DF2 on the structures' mesh, and such structures weren't sought for themselves."}, {"member": "Ge", "note": "The state at 2.1 Å isn't the lowest that was found. A structure with one of the film's atoms moved by over 1.5 Å lies 1.10 eV lower, in rev-vdW-DF2 on the structures' mesh, and such structures weren't sought for themselves.", "rev-vdW-DF2": 2.71, "RPBE": 2.61, "BEEF-vdW": 2.74, "r²SCAN+rVV10": 2.83}, {"member": "As", "note": "At 0.2 Å the guest lies 2.3 Å off the site, beside or over the vacancy, rather than in it. The state at 2.1 Å isn't the lowest that was found. A structure with one of the film's atoms moved by over 1.5 Å lies 1.39 eV lower, in rev-vdW-DF2 on the structures' mesh, and such structures weren't sought for themselves.", "rev-vdW-DF2": 2.22, "RPBE": 2.56, "BEEF-vdW": 2.36, "r²SCAN+rVV10": 2.66}, {"member": "Br", "note": "At 0.2 Å the guest lies 2.3 Å off the site, beside or over the vacancy, rather than in it. The state at 2.1 Å isn't the lowest that was found. A structure with one of the film's atoms moved by over 1.5 Å lies 2.31 eV lower, in rev-vdW-DF2 on the structures' mesh, and such structures weren't sought for themselves.", "rev-vdW-DF2": 5.45, "RPBE": 5.96, "BEEF-vdW": 5.85, "r²SCAN+rVV10": 6.27}, {"member": "Zr", "rev-vdW-DF2": 2.77, "RPBE": 2.57, "BEEF-vdW": 2.74, "r²SCAN+rVV10": 3.17}, {"member": "Nb", "note": "The state at 2.1 Å may be a magnet, as its test with spin gave no usable energy.", "rev-vdW-DF2": 2.76, "RPBE": 2.53, "BEEF-vdW": 2.68, "r²SCAN+rVV10": 3.04}, {"member": "Mo", "rev-vdW-DF2": 2.4, "RPBE": 2.2, "BEEF-vdW": 2.28, "r²SCAN+rVV10": 2.53}, {"member": "Ru", "note": "The state at 0.2 Å may be a magnet, as its test with spin gave no usable energy.", "rev-vdW-DF2": -0.07}, {"member": "Rh"}, {"member": "Pd", "BEEF-vdW": -0.04, "r²SCAN+rVV10": -0.2}, {"member": "Ag", "note": "The state at 2.1 Å may be a magnet, as its test with spin gave no usable energy.", "rev-vdW-DF2": 1.95, "RPBE": 1.96, "BEEF-vdW": 2.16, "r²SCAN+rVV10": 2.12}, {"member": "In", "note": "At 0.2 Å the guest lies 1.2 Å off the site, beside or over the vacancy, rather than in it. The state at 2.1 Å isn't the lowest that was found. A structure with one of the film's atoms moved by over 1.5 Å lies 1.50 eV lower, in rev-vdW-DF2 on the structures' mesh, and such structures weren't sought for themselves.", "rev-vdW-DF2": 1.5, "RPBE": 1.83, "BEEF-vdW": 1.69, "r²SCAN+rVV10": 1.69}, {"member": "Sn", "note": "At 0.2 Å the guest lies 1.3 Å off the site, beside or over the vacancy, rather than in it. The state at 0.2 Å isn't the lowest that was found. A structure with the guest over 2.4 Å from the site lies 0.15 eV lower, in rev-vdW-DF2 on the structures' mesh, and such structures weren't sought for themselves. The state at 2.1 Å isn't the lowest that was found. A structure with one of the film's atoms moved by over 1.5 Å lies 2.14 eV lower, in rev-vdW-DF2 on the structures' mesh, and such structures weren't sought for themselves.", "rev-vdW-DF2": 3.98, "RPBE": 3.9, "BEEF-vdW": 4.04, "r²SCAN+rVV10": 4.23}, {"member": "Sb", "note": "At 0.2 Å the guest lies 1.7 Å off the site, beside or over the vacancy, rather than in it. The state at 2.1 Å isn't the lowest that was found. A structure with one of the film's atoms moved by over 1.5 Å lies 2.64 eV lower, in rev-vdW-DF2 on the structures' mesh, and such structures weren't sought for themselves.", "rev-vdW-DF2": 3.09, "RPBE": 3.34, "BEEF-vdW": 3.17, "r²SCAN+rVV10": 3.49}, {"member": "Hf", "rev-vdW-DF2": 2.61, "RPBE": 2.44, "BEEF-vdW": 2.6, "r²SCAN+rVV10": 2.92}, {"member": "Ta", "note": "The state at 4.1 Å may be a magnet, as its test with spin gave no usable energy.", "rev-vdW-DF2": 2.85, "RPBE": 2.63, "BEEF-vdW": 2.8, "r²SCAN+rVV10": 3.13}, {"member": "W", "rev-vdW-DF2": 3.04, "RPBE": 2.86, "BEEF-vdW": 2.97, "r²SCAN+rVV10": 3.27}, {"member": "Ir"}, {"member": "Pt"}]}, {"quantity": "the energy at the outer site over that at the inner, in eV", "methods_and_checks": ["Plane-wave PAW DFT in VASP 6.6.1, with its usual datasets at 450 eV. rev-vdW-DF2 made the structures, from the proposals of the learned potential PET-MAD. RPBE, BEEF-vdW and r²SCAN+rVV10 are single points on those, with all lengths scaled to each one's own lattice. The face is an ideal one, in a small cell with no other defect, and energies are electronic unless they say otherwise. The outer site is that element's outermost, and the inner one the deepest that was calculated on the same sublattice, each with its depth under the face's outermost atoms. B, C, N, O, P, S, the halogens, Ga, As, In and Sb are counted from their hydrides less H2, H from H2, Mn from its free atom, and the rest from their solids. Our check against measurements, mostly quoted ones, had only lone atoms in pure metals, with no halogen and only two on a lattice site. It added the interstitials' zero-point energies. For the deepest H's energy against the enthalpy of solution in the bulk, in 14 cases (H), rev-vdW-DF2 was off by a mean 0.11 eV (24% of their mean size), and by 21% in the changes between them, which met our mark. The first figure is 42% in RPBE, 52% in BEEF-vdW and 23% in r²SCAN+rVV10. For the face's state against the deepest, beside the enthalpy of segregation, in 15 cases (C, S, Si and H), rev-vdW-DF2 was off by a mean 0.29 eV (23% of their mean size), and by 56% in the changes between them, which missed our mark. The first figure is 25% in RPBE, 25% in BEEF-vdW and 30% in r²SCAN+rVV10. Those on a lattice site were off by 0.70 eV (50%) and 0.75 eV (79%), against measurements that we had marked beforehand as weak."], "members": [{"member": "B", "note": "The state at 4.1 Å may be a magnet, as its test with spin gave no usable energy.", "rev-vdW-DF2": -1.39, "RPBE": -1.29, "BEEF-vdW": -1.34, "r²SCAN+rVV10": -1.65}, {"member": "C", "note": "At 0.2 Å the guest lies 2.0 Å off the site, beside or over the vacancy, rather than in it. At 4.1 Å the guest lies 1.0 Å off the site, beside or over the vacancy, rather than in it.", "rev-vdW-DF2": -2.11, "RPBE": -1.94, "BEEF-vdW": -1.93, "r²SCAN+rVV10": -2.39}, {"member": "O", "note": "At 0.2 Å the guest lies 1.5 Å off the site, beside or over the vacancy, rather than in it. At 4.1 Å the guest lies 1.2 Å off the site, beside or over the vacancy, rather than in it. The state at 0.2 Å isn't the lowest that was found. A structure with the guest over 2.4 Å from the site lies 0.31 eV lower, in rev-vdW-DF2 on the structures' mesh, and such structures weren't sought for themselves. The state at 2.1 Å isn't the lowest that was found. A structure with the guest over 2.4 Å from the site lies 1.26 eV lower, in rev-vdW-DF2 on the structures' mesh, and such structures weren't sought for themselves.", "rev-vdW-DF2": -1.92, "RPBE": -1.96, "BEEF-vdW": -2.04, "r²SCAN+rVV10": -2.24}, {"member": "F", "note": "At 0.2 Å the guest lies 2.2 Å off the site, beside or over the vacancy, rather than in it. At 4.1 Å the guest lies 0.8 Å off the site, beside or over the vacancy, rather than in it. The state at 0.2 Å may be a magnet, as its test with spin gave no usable energy. The state at 2.1 Å isn't the lowest that was found. A structure with the guest over 2.4 Å from the site lies 1.59 eV lower, in rev-vdW-DF2 on the structures' mesh, and such structures weren't sought for themselves.", "rev-vdW-DF2": -3.17, "RPBE": -3.25, "BEEF-vdW": -3.28, "r²SCAN+rVV10": -3.61}, {"member": "Mg", "note": "At 0.2 Å the guest lies 1.2 Å off the site, beside or over the vacancy, rather than in it.", "rev-vdW-DF2": -2.53, "RPBE": -2.29, "BEEF-vdW": -2.36, "r²SCAN+rVV10": -2.72}, {"member": "Al", "rev-vdW-DF2": -1.87, "RPBE": -1.67, "BEEF-vdW": -1.7, "r²SCAN+rVV10": -1.98}, {"member": "Si", "note": "The state at 2.1 Å isn't the lowest that was found. A structure with one of the film's atoms moved by over 1.5 Å lies 0.70 eV lower, in rev-vdW-DF2 on the structures' mesh, and such structures weren't sought for themselves.", "rev-vdW-DF2": -2.0, "RPBE": -1.84, "BEEF-vdW": -1.86, "r²SCAN+rVV10": -2.19}, {"member": "P", "note": "At 0.2 Å the guest lies 2.1 Å off the site, beside or over the vacancy, rather than in it.", "rev-vdW-DF2": -2.47, "RPBE": -2.38, "BEEF-vdW": -2.38, "r²SCAN+rVV10": -2.88}, {"member": "S", "note": "At 0.2 Å the guest lies 2.1 Å off the site, beside or over the vacancy, rather than in it. The state at 2.1 Å isn't the lowest that was found. A structure with one of the film's atoms moved by over 1.5 Å lies 0.23 eV lower, in rev-vdW-DF2 on the structures' mesh, and such structures weren't sought for themselves.", "rev-vdW-DF2": -4.01, "RPBE": -4.0, "BEEF-vdW": -4.07, "r²SCAN+rVV10": -4.64}, {"member": "Cl", "note": "At 0.2 Å the guest lies 2.3 Å off the site, beside or over the vacancy, rather than in it.", "rev-vdW-DF2": -5.85, "RPBE": -5.9, "BEEF-vdW": -5.99, "r²SCAN+rVV10": -6.7}, {"member": "Sc", "note": "At 0.2 Å the guest lies 0.9 Å off the site, beside or over the vacancy, rather than in it. The state at 2.1 Å may be a magnet, as its test with spin gave no usable energy.", "rev-vdW-DF2": -2.26, "RPBE": -2.19, "BEEF-vdW": -2.2, "r²SCAN+rVV10": -2.82}, {"member": "Ti", "rev-vdW-DF2": -1.11, "RPBE": -1.02, "BEEF-vdW": -1.05, "r²SCAN+rVV10": -1.46}, {"member": "Ni", "rev-vdW-DF2": -0.5, "RPBE": -0.46, "BEEF-vdW": -0.49, "r²SCAN+rVV10": -0.58}, {"member": "Cu", "rev-vdW-DF2": -1.1, "RPBE": -1.04, "BEEF-vdW": -1.09, "r²SCAN+rVV10": -1.23}, {"member": "Zn", "rev-vdW-DF2": -1.8, "RPBE": -1.74, "BEEF-vdW": -1.81, "r²SCAN+rVV10": -1.89}, {"member": "Ga", "note": "The state at 2.1 Å may be a magnet, as its test with spin gave no usable energy. The state at 2.1 Å isn't the lowest that was found. A structure with one of the film's atoms moved by over 1.5 Å lies 0.51 eV lower, in rev-vdW-DF2 on the structures' mesh, and such structures weren't sought for themselves.", "rev-vdW-DF2": -2.29, "RPBE": -2.19, "BEEF-vdW": -2.26, "r²SCAN+rVV10": -2.42}, {"member": "Ge", "note": "The state at 2.1 Å isn't the lowest that was found. A structure with one of the film's atoms moved by over 1.5 Å lies 1.10 eV lower, in rev-vdW-DF2 on the structures' mesh, and such structures weren't sought for themselves.", "rev-vdW-DF2": -2.54, "RPBE": -2.41, "BEEF-vdW": -2.5, "r²SCAN+rVV10": -2.76}, {"member": "As", "note": "At 0.2 Å the guest lies 2.3 Å off the site, beside or over the vacancy, rather than in it. The state at 2.1 Å isn't the lowest that was found. A structure with one of the film's atoms moved by over 1.5 Å lies 1.39 eV lower, in rev-vdW-DF2 on the structures' mesh, and such structures weren't sought for themselves.", "rev-vdW-DF2": -3.21, "RPBE": -3.09, "BEEF-vdW": -3.14, "r²SCAN+rVV10": -3.65}, {"member": "Br", "note": "At 0.2 Å the guest lies 2.3 Å off the site, beside or over the vacancy, rather than in it. The state at 2.1 Å isn't the lowest that was found. A structure with one of the film's atoms moved by over 1.5 Å lies 2.31 eV lower, in rev-vdW-DF2 on the structures' mesh, and such structures weren't sought for themselves.", "rev-vdW-DF2": -6.77, "RPBE": -6.74, "BEEF-vdW": -6.88, "r²SCAN+rVV10": -7.72}, {"member": "Zr", "rev-vdW-DF2": -2.23, "RPBE": -2.11, "BEEF-vdW": -2.18, "r²SCAN+rVV10": -2.92}, {"member": "Nb", "note": "The state at 2.1 Å may be a magnet, as its test with spin gave no usable energy.", "rev-vdW-DF2": -1.42, "RPBE": -1.29, "BEEF-vdW": -1.35, "r²SCAN+rVV10": -1.92}, {"member": "Mo", "rev-vdW-DF2": -0.79, "RPBE": -0.7, "BEEF-vdW": -0.71, "r²SCAN+rVV10": -1.08}, {"member": "Ru", "note": "The state at 0.2 Å may be a magnet, as its test with spin gave no usable energy.", "rev-vdW-DF2": 0.01, "RPBE": 0.0, "BEEF-vdW": -0.01, "r²SCAN+rVV10": -0.03}, {"member": "Rh", "rev-vdW-DF2": -0.36, "RPBE": -0.36, "BEEF-vdW": -0.39, "r²SCAN+rVV10": -0.43}, {"member": "Pd", "rev-vdW-DF2": -1.01, "BEEF-vdW": -1.05, "r²SCAN+rVV10": -1.16}, {"member": "Ag", "note": "The state at 2.1 Å may be a magnet, as its test with spin gave no usable energy.", "rev-vdW-DF2": -1.91, "RPBE": -1.91, "BEEF-vdW": -1.98, "r²SCAN+rVV10": -2.12}, {"member": "In", "note": "At 0.2 Å the guest lies 1.2 Å off the site, beside or over the vacancy, rather than in it. The state at 2.1 Å isn't the lowest that was found. A structure with one of the film's atoms moved by over 1.5 Å lies 1.50 eV lower, in rev-vdW-DF2 on the structures' mesh, and such structures weren't sought for themselves.", "rev-vdW-DF2": -3.69, "RPBE": -3.6, "BEEF-vdW": -3.71, "r²SCAN+rVV10": -3.97}, {"member": "Sn", "note": "At 0.2 Å the guest lies 1.3 Å off the site, beside or over the vacancy, rather than in it. The state at 0.2 Å isn't the lowest that was found. A structure with the guest over 2.4 Å from the site lies 0.15 eV lower, in rev-vdW-DF2 on the structures' mesh, and such structures weren't sought for themselves. The state at 2.1 Å isn't the lowest that was found. A structure with one of the film's atoms moved by over 1.5 Å lies 2.14 eV lower, in rev-vdW-DF2 on the structures' mesh, and such structures weren't sought for themselves.", "rev-vdW-DF2": -3.97, "RPBE": -3.81, "BEEF-vdW": -3.94, "r²SCAN+rVV10": -4.27}, {"member": "Sb", "note": "At 0.2 Å the guest lies 1.7 Å off the site, beside or over the vacancy, rather than in it. The state at 2.1 Å isn't the lowest that was found. A structure with one of the film's atoms moved by over 1.5 Å lies 2.64 eV lower, in rev-vdW-DF2 on the structures' mesh, and such structures weren't sought for themselves.", "rev-vdW-DF2": -4.7, "RPBE": -4.49, "BEEF-vdW": -4.59, "r²SCAN+rVV10": -5.15}, {"member": "Hf", "rev-vdW-DF2": -1.8, "RPBE": -1.7, "BEEF-vdW": -1.74, "r²SCAN+rVV10": -2.34}, {"member": "Ta", "note": "The state at 4.1 Å may be a magnet, as its test with spin gave no usable energy.", "rev-vdW-DF2": -1.34, "RPBE": -1.16, "BEEF-vdW": -1.17, "r²SCAN+rVV10": -1.68}, {"member": "W", "rev-vdW-DF2": -0.9, "RPBE": -0.76, "r²SCAN+rVV10": -1.15}, {"member": "Ir", "rev-vdW-DF2": -0.35, "RPBE": -0.35, "BEEF-vdW": -0.37, "r²SCAN+rVV10": -0.42}, {"member": "Pt", "rev-vdW-DF2": -1.04, "RPBE": -1.02, "BEEF-vdW": -1.06, "r²SCAN+rVV10": -1.19}]}]}